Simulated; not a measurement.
{"material": "amorphous Si₅₄Y₂₉Ca₁₇ oxide", "family": "silicate glasses and oxynitrides", "design": {"base": "Si", "second": "Ca", "second_percent": 17, "third": "Y", "third_percent": 29, "fourth": null, "fourth_percent": 0, "nitrogen": 0}, "nominal_atomic_percent": {"Ca": 6.33, "O": 62.76, "Si": 20.11, "Y": 10.8}, "method": "One cell of this glass, which learned potentials quenched from the melt and DFT then relaxed. One cell's values scatter about the glass's. Springs kept the hot anions from pairing. So fast a quench leaves more disorder than a real glass has, and the composition may really crystallise or unmix. VASP then calculated the cells in r²SCAN+rVV10 at one k-point, without spin. A cell counts as relaxed if no force is over 0.15 eV/Å. A learned potential proposes how the ions follow a strain or a field, and directions in which it slides are pinned. That can leave one cell's modulus a fifth too high. The moduli are Voigt's averages, an upper bound. Neighbours are counted within 1.32 times the cation's usual distance to its three nearest anions, and their means are over the cations. The mean bond length averages each kind of bond's median. The formation energy is from the elements' crystals and molecules, whose runs had their own cutoff and k-meshes, with no correction. The electrons' responses are plain r²SCAN's. The spectrum is of independent electrons on a finer mesh, with the empty bands raised by HSE06's shift. Tauc's line is fitted where α is 30,000 to 200,000 per cm, and no gap is given where it ends well below the cells' lowest transitions. The index is at 633 nm, from ε∞ in a finite field, with that spectrum's dispersion.", "check_against_measurements": {"summary": "Against measurements on dense films and bulk glasses of oxides and oxynitrides, this method's mean error, and its root-mean-square error in a change, were: density 1% low and 5% (45 cases); Young's modulus 18% low and 21% (29 cases); index 1% high and 3% (34 cases); dielectric constant κ 3% low and 37% (76 cases); Tauc gap 13% low and 23% (31 cases, and 1 with no value). Over amorphous materials of all sorts, they were 1% high and 2% for 50 bond lengths, and 1% high and 13% for 53 coordination numbers. No formation energy or thermal conductivity was compared.", "properties": {"density": {"bar": "met", "least_change_taken_as_resolved": "12%"}, "Young's modulus": {"bar": "missed, with an error in a change of 21% (23% among films), against a bar of 11% and 64% for predicting no change", "least_change_taken_as_resolved": "26%"}, "refractive index": {"bar": "missed, with an error in a change of 4.1% among films, against a bar of 3.5% and 19% for predicting no change", "least_change_taken_as_resolved": "7%"}, "dielectric constant κ": {"bar": "missed, with an error in a change of 37% (45% among films), against a bar of 15% and 90% for predicting no change", "least_change_taken_as_resolved": "57%"}, "Tauc gap": {"bar": "missed, with an error in a change of 23%, against a bar of 9% and 39% for predicting no change", "least_change_taken_as_resolved": "26%"}, "mean bond length": {"bar": "missed, with an error in a change of 2.7% among films, against a bar of 2% and 22% for predicting no change", "least_change_taken_as_resolved": "4%"}, "mean coordination number": {"bar": "missed, with an error in a change of 13% (15% among films), against a bar of 10% and 69% for predicting no change", "least_change_taken_as_resolved": "17%"}}}, "atoms_in_the_cell": {"Ca": 6, "O": 64, "Si": 20, "Y": 12}, "density_g_per_cm3": 3.395, "youngs_modulus_gpa": 74.599, "mean_coordination": 4.921, "mean_bond_length_angstrom": 2.012, "formation_energy_ev_per_atom": -3.336, "static_dielectric_constant": 9.153, "refractive_index": 1.687, "tauc_gap_ev": 6.442, "bulk_modulus_gpa": 64.777, "shear_modulus_gpa": 28.515, "electronic_dielectric_constant": 2.798, "hse06_gap_between_levels_at_gamma_ev": 5.737, "failures": [], "structure_from_the_learned_potential": {"cubic_cell_side_angstrom": 11.266, "positions_angstrom": {"Ca": [[2.096, 3.547, 4.213], [5.893, 7.12, 9.964], [0.407, 8.357, 11.039], [2.784, 10.753, 8.059], [10.662, 10.753, 7.281], [7.541, 4.248, 6.983]], "O": [[5.602, 7.72, 5.676], [0.136, 7.654, 1.973], [6.743, 6.548, 3.786], [2.078, 6.281, 0.846], [9.533, 5.854, 3.54], [9.807, 8.332, 7.487], [7.905, 6.365, 6.141], [5.689, 2.414, 9.386], [3.349, 6.786, 5.803], [7.217, 9.134, 7.408], [10.609, 0.569, 9.477], [4.222, 4.444, 4.129], [8.014, 2.166, 7.552], [8.432, 11.119, 6.058], [9.911, 9.787, 0.022], [5.225, 4.944, 10.351], [6.656, 7.843, 0.737], [6.642, 3.589, 3.131], [5.802, 1.461, 4.273], [4.617, 6.965, 8.075], [1.561, 1.362, 3.897], [7.462, 4.497, 9.228], [1.331, 10.851, 6.141], [0.351, 1.518, 0.47], [8.623, 0.702, 11.182], [1.992, 3.797, 6.398], [10.296, 1.541, 6.387], [3.888, 11.069, 10.047], [3.445, 2.028, 8.195], [3.54, 9.14, 6.748], [8.082, 7.45, 9.324], [10.181, 3.194, 10.235], [6.316, 10.457, 1.143], [9.981, 3.313, 2.642], [5.492, 1.08, 6.976], [0.701, 7.153, 6.825], [7.896, 1.32, 2.536], [11.063, 6.932, 9.402], [6.709, 3.026, 0.244], [8.814, 10.164, 8.988], [5.027, 5.426, 1.918], [9.868, 4.937, 7.49], [4.273, 2.988, 1.859], [3.553, 0.029, 1.336], [2.663, 4.439, 9.245], [4.358, 8.903, 0.161], [2.233, 7.079, 3.44], [0.712, 5.058, 2.71], [8.962, 8.432, 2.46], [8.14, 2.379, 4.995], [3.589, 0.543, 5.363], [10.729, 10.233, 2.635], [5.24, 3.751, 7.17], [8.792, 5.147, 0.505], [7.884, 8.74, 4.973], [10.898, 8.239, 4.494], [10.993, 4.352, 4.967], [5.936, 10.416, 5.418], [2.135, 10.115, 3.807], [0.789, 9.259, 8.543], [3.19, 2.537, 10.839], [5.019, 8.615, 2.712], [1.086, 2.298, 9.111], [1.815, 9.906, 0.208]], "Si": [[7.176, 2.146, 3.703], [8.441, 8.679, 8.394], [2.62, 2.83, 9.373], [7.09, 7.302, 5.143], [4.335, 7.761, 6.719], [5.05, 2.328, 7.887], [5.078, 4.036, 2.807], [1.321, 6.525, 2.236], [11.189, 1.928, 10.258], [2.097, 0.131, 4.8], [3.381, 10.241, 0.078], [0.081, 7.874, 8.129], [5.178, 0.572, 5.46], [10.488, 8.659, 2.976], [5.608, 8.98, 1.28], [8.677, 1.508, 6.297], [6.345, 3.785, 10.128], [10.517, 4.576, 3.409], [9.469, 10.94, 10.271], [7.348, 9.904, 5.974]], "Y": [[10.07, 6.398, 5.724], [3.458, 5.033, 7.249], [8.856, 2.888, 0.871], [1.304, 0.11, 1.941], [0.0, 3.387, 6.994], [8.478, 10.553, 1.703], [1.781, 8.439, 5.23], [3.499, 4.657, 0.33], [5.004, 1.34, 0.353], [7.954, 6.507, 1.96], [4.472, 6.802, 3.655], [9.411, 5.402, 9.68]]}}, "structure_relaxed_by_dft": {"cubic_cell_side_angstrom": 11.226, "positions_angstrom": {"Ca": [[2.099, 3.543, 4.186], [5.913, 7.035, 9.917], [0.436, 8.312, 10.995], [2.756, 10.73, 8.058], [10.617, 10.711, 7.24], [7.541, 4.239, 6.971]], "O": [[5.589, 7.695, 5.675], [0.106, 7.637, 1.96], [6.706, 6.513, 3.774], [2.024, 6.281, 0.799], [9.489, 5.825, 3.524], [9.783, 8.304, 7.446], [7.884, 6.338, 6.131], [5.708, 2.379, 9.364], [3.333, 6.783, 5.791], [7.178, 9.1, 7.378], [10.579, 0.544, 9.433], [4.223, 4.453, 4.148], [8.009, 2.154, 7.547], [8.398, 11.088, 6.025], [9.873, 9.72, 0.013], [5.188, 4.896, 10.32], [6.607, 7.822, 0.727], [6.637, 3.613, 3.113], [5.778, 1.494, 4.265], [4.599, 6.937, 8.066], [1.531, 1.372, 3.886], [7.439, 4.503, 9.211], [1.324, 10.819, 6.126], [0.307, 1.541, 0.476], [8.587, 0.689, 11.133], [2.008, 3.764, 6.365], [10.282, 1.532, 6.353], [3.88, 11.049, 10.027], [3.469, 2.018, 8.163], [3.537, 9.136, 6.747], [8.075, 7.407, 9.287], [10.161, 3.182, 10.14], [6.255, 10.445, 1.109], [9.937, 3.265, 2.652], [5.504, 1.044, 6.95], [0.714, 7.109, 6.797], [7.848, 1.308, 2.526], [11.046, 6.901, 9.368], [6.708, 3.017, 0.266], [8.776, 10.123, 8.942], [4.982, 5.428, 1.913], [9.847, 4.921, 7.46], [4.258, 2.977, 1.883], [3.513, 0.049, 1.353], [2.63, 4.415, 9.196], [4.284, 8.872, 0.189], [2.211, 7.053, 3.419], [0.697, 5.034, 2.673], [8.895, 8.403, 2.46], [8.12, 2.397, 4.985], [3.573, 0.562, 5.337], [10.655, 10.217, 2.64], [5.259, 3.728, 7.15], [8.787, 5.115, 0.513], [7.873, 8.699, 4.955], [10.856, 8.215, 4.483], [10.974, 4.333, 4.949], [5.915, 10.371, 5.349], [2.116, 10.086, 3.789], [0.805, 9.229, 8.506], [3.193, 2.527, 10.814], [5.008, 8.621, 2.732], [1.116, 2.224, 9.069], [1.763, 9.926, 0.192]], "Si": [[7.157, 2.167, 3.69], [8.412, 8.638, 8.351], [2.631, 2.804, 9.341], [7.064, 7.268, 5.129], [4.322, 7.751, 6.715], [5.078, 2.298, 7.862], [5.061, 4.043, 2.814], [1.293, 6.51, 2.212], [11.153, 1.906, 10.196], [2.082, 0.143, 4.785], [3.338, 10.23, 0.089], [0.094, 7.844, 8.095], [5.162, 0.567, 5.428], [10.423, 8.637, 2.971], [5.557, 8.959, 1.274], [8.662, 1.509, 6.274], [6.334, 3.761, 10.104], [10.475, 4.544, 3.396], [9.435, 10.881, 10.228], [7.318, 9.868, 5.94]], "Y": [[10.044, 6.373, 5.706], [3.463, 5.003, 7.207], [8.859, 2.864, 0.854], [1.259, 0.13, 1.942], [0.024, 3.368, 6.983], [8.418, 10.509, 1.692], [1.765, 8.422, 5.219], [3.459, 4.645, 0.338], [5.024, 1.316, 0.398], [7.912, 6.469, 1.949], [4.442, 6.801, 3.653], [9.417, 5.371, 9.656]]}}, "run_times": ["melt and quench on the learned potential PET-MAD-S 1.6 (with VASP's single points, to correct its pressure), 6 runs (97 to 102 atoms): 4,463 to 6,439 s each on 4 vCPUs (AMD EPYC, Intel Xeon).", "r²SCAN+rVV10 relaxation in VASP, 6 runs (97 to 102 atoms): 356 to 1,534 s each on 16 vCPUs (AMD EPYC, Intel Xeon).", "r²SCAN response to a field in VASP, 4 runs (97 to 102 atoms): 1,957 to 4,310 s each on 16 vCPUs (AMD EPYC).", "r²SCAN response to a field in VASP (again, by damped steps, as the Born charges had missed their sum rule) (97 atoms): 3,034 s on 16 vCPUs (AMD EPYC).", "r²SCAN+rVV10 force constants in VASP, 4 runs (97 to 102 atoms): 486 to 1,407 s each on 16 vCPUs (AMD EPYC, Intel Xeon).", "r²SCAN+rVV10 elastic constants in VASP, 6 runs (97 to 102 atoms): 770 to 2,936 s each on 16 vCPUs (AMD EPYC, Intel Xeon).", "HSE06 levels in VASP, 4 runs (97 to 102 atoms): 208 to 287 s each on 16 vCPUs (AMD EPYC).", "r²SCAN optical spectrum in VASP, 4 runs (97 to 102 atoms): 745 to 921 s each on 16 vCPUs (AMD EPYC)."]}